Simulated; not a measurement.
{"formula": "GaZrMoO6", "space_group": "P4_2nm", "property": "electronic permittivity and Born charges", "method": {"name": "HSE06 perturbation theory, with the ions held, on the structure from r²SCAN+U (U = 2.7 eV on Mo), in its magnetic order", "program": "dft", "known_error": "In our tests of HSE06 on 15 magnetic insulators, beside four in which it gave no value or didn't finish, the electronic permittivity was typically 6% from the measured one, and no crystal's mean error was much over 10%, except in two compounds of Eu, whose values were 20 and 51% too high, but no tested crystal had a moment on a 4d or 5d metal."}, "notes": ["The indices and the reflectance, at normal incidence, hold well below the gap and above the vibrations, and the polarisability is by Clausius and Mossotti's relation. A single permittivity is a mean over directions, and the single index and the reflectance follow from the mean electronic permittivity. The principal indices are listed lowest first, and the birefringence is their spread.", "Tensors have x along a and y in the plane of a and b, and a Born tensor is that of the atom at its site's listed position, with a row for each direction of the field. An element's sites are numbered in the structure's order.", "The structure's stability wasn't tested in HSE06.", "The remaining notes are on the crystal's structure and ground state.", "The gap in r²SCAN+U may be too narrow, but a U on Mo or W can also open a gap in a crystal that is really a metal.", "r²SCAN+U can choose the wrong magnetic order, or give one to a crystal that really has none.", "A U can give moments to a compound with one d electron that really has none, as it does the metal SrVO₃, and VO₂, whose ions really pair."], "structure": {"cell": {"a": 4.663, "c": 9.373}, "sites": [["Ga", "2a", 0, 0, 0], ["Zr", "2a", 0, 0, 0.3385], ["Mo", "2a", 0, 0, 0.6686], ["O", "4c", 0.1868, 0.1868, 0.833], ["O", "4c", 0.2026, 0.2026, 0.5049], ["O", "4c", 0.2088, 0.2088, 0.1598]], "relaxed_in": "r²SCAN+U (U = 2.7 eV on Mo)", "starting_structure": "a calculated one from the Alexandria database"}, "values": {"electronic_permittivity": 5.19, "refractive_index": 2.28, "principal_refractive_indices": [2.242, 2.242, 2.35], "birefringence": 0.108, "reflectance_below_the_gap": 0.152, "electronic_polarisability_Å3_per_formula_unit": 14.2, "electronic_permittivity_tensor": [[5.02, 0, 0], [0, 5.02, 0], [0, 0, 5.52]], "born_charges_e": [{"site": "Ga", "mean": 3.94, "tensor": [[3.93, -0.24, 0], [-0.24, 3.93, 0], [0, 0, 3.97]]}, {"site": "Zr", "mean": 6.0, "tensor": [[5.83, -0.59, 0], [-0.59, 5.83, 0], [0, 0, 6.36]]}, {"site": "Mo", "mean": 6.82, "tensor": [[6.67, -1.57, 0], [-1.57, 6.67, 0], [0, 0, 7.12]]}, {"site": "O1", "mean": -2.76, "tensor": [[-2.71, -1.3, -0.76], [-1.3, -2.71, -0.76], [-0.8, -0.8, -2.87]]}, {"site": "O2", "mean": -2.64, "tensor": [[-2.21, -0.84, 0.22], [-0.84, -2.21, 0.22], [0.4, 0.4, -3.5]]}, {"site": "O3", "mean": -2.99, "tensor": [[-3.3, -2.01, 0.19], [-2.01, -3.3, 0.19], [0.24, 0.24, -2.35]]}]}, "ground_state": {"method": "r²SCAN+U", "program": "dft", "energy_above_hull_meV_per_atom": 61, "magnetic_order": "antiferromagnetic"}, "run_times": {"this_property": ["HSE06 single point (18 atoms, 32 k-points, spin-polarised): 2.3 min on 16 vCPUs (Intel Xeon).", "HSE06 DFPT permittivity and Born charges with their ground state (18 atoms, 32 k-points, further k-points of its own for the field's response, spin-polarised): 7.5 min on 32 vCPUs (Intel Xeon).", "Together these used 4.6 vCPU-hours."]}}